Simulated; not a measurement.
{"material": "amorphous SiO₂/largely crystalline HfO₂ with an oxide layer of 50% Ho and 50% Lu", "family": "dipole layers between amorphous silica and largely crystalline hafnia", "design": {"dopant": "Lu", "codopant": "Ho", "share": 50}, "added_cations_1e14_per_cm2": {"Ho": 3.63, "Lu": 3.63}, "method": "Learned potentials made this structure. NEP89 quenched the two films, and PET-MAD relaxed them, and then, with every mass set to 25 u, melted the middle of the stack at 5000 K, held it at 3200 K for 4.5 ps, cooled it to 1400 K in 9 ps and then to 100 K, and relaxed it. r²SCAN in our DFT code at 500 eV (PAW, Γ point, dipole correction) then relaxed it for up to 12 steps, towards 0.12 eV/Å. Atoms tagged 0 stayed where the potentials put them, and those tagged 2 moved as one body. The undoped stacks' and crystalline oxides' values were calculated beforehand in our DFT code, with the same PAW files. A threshold shift is the vacuum step of a blank, which is the same stack with a layer of HfO₂, less this stack's. The learned potential is poor for open 4f shells, so it melted Y in place of Ho, and only the DFT relaxation tells the two apart. There Ho is trivalent, with its 4f electrons held in the core, so their levels are left out of the gap.", "check_against_measurements": "This method missed its check: for six elements, differences between mean shifts were 0.32 V off, where 0.25 was allowed and predicting no change gives 0.44. That supports a large change's direction, and not its size. The other quantities are unchecked. No measured shift was compared for Ho. No measured shift was compared for Lu.", "limits": "There is no silicon channel, gate metal or fixed charge, and the layer was put at the interface by hand. The potentials have no explicit long-range electrostatics. PET-MAD's energies favour large dipoles more than r²SCAN's do, so it probably exaggerates differences between layers. The slab's free faces can set its gap. The melt's height is fixed by an assumed volume for each oxide, which the added thickness mostly repeats.", "note": "This is one small glass. Its step scatters from glass to glass by 0.6 to 1.2 V, depending on the layer, so only the mean of many is a prediction. A state's shares are as our DFT code divides it among the atoms, and another division would give other shares.", "caution": "Some of these results are doubtful; see the notes after them.", "zero_of_the_shifts": "The blank only adds HfO₂ to HfO₂, which should shift nothing, yet its vacuum step lies 0.26 ± 0.05 V from that of the stack with no layer, for an unknown cause. So the zero of these shifts is unsure by about that much, and those from the blank were mostly more negative than the measured ones. This layer's mean shift is negative from the blank and positive from the stack with no layer, so the calculation doesn't show which way it moves a threshold.", "threshold_shift_of_all_cells_V": {"mean": -0.219, "standard_error": 0.072, "cells": 128, "mean_from_the_stack_with_no_layer": 0.046}, "r2SCAN": {"vacuum_step_hafnia_less_silica_eV": -2.463, "slab_gap_eV": 3.743, "highest_filled_state_shares": {"Si": 0.03, "O": 0.89, "Hf": 0.0, "Ho": 0.0, "Lu": 0.07}, "lowest_empty_state_shares": {"Si": 0.0, "O": 0.4, "Hf": 0.6, "Ho": 0.0, "Lu": 0.0}, "threshold_shift_V": 0.847, "largest_force_left_eV_per_angstrom": 0.471, "dopants": {"Ho": {"effective_coordination_number": 5.2, "oxygen_bond_angstrom": 2.267, "share_of_its_oxygens_on_Si": 0.48, "share_of_its_oxygens_on_Hf": 0.62}, "Lu": {"effective_coordination_number": 5.2, "oxygen_bond_angstrom": 2.221, "share_of_its_oxygens_on_Si": 0.47, "share_of_its_oxygens_on_Hf": 0.53}}, "Si_O_Si_bridges": 41, "oxygens_on_one_Si": 14, "O_O_bonds": 0}, "structure_from_the_learned_potentials": {"cell_angstrom": [10.5, 10.5, 29.0], "elements": "Si O Si O O O O O O Si O O O O Si Si O Si O Si O O O O Si O Si Si O O Si O O Si Si Si O O O Si O Si O O O Si Si Si Si O O O O O O O O O O O Si Si O O Si O O Si O O O O Hf O O O O O O O O O O O Hf Hf Hf O Hf O O O O O Hf Hf O O Hf O Hf O O O Hf O O O O Hf Hf O O Hf O O O O Hf Hf O O Hf Hf O O Hf O O Hf O O O Hf Hf O O O Hf O Hf O Hf O O O O Ho O O Lu Lu Ho O O O O O Ho Lu Lu O Ho O", "tags": "11101010110010101110000110000110000010011010110111100110111000100001110011112122211211121222111221212222121122212221211121121112211112211221222211111111111111111111", "positions_angstrom": [[5.378, 9.375, 15.17], [0.018, 0.876, 10.308], [10.239, 0.87, 11.907], [9.895, 1.526, 6.18], [3.833, 1.942, 12.493], [2.95, 8.216, 5.458], [2.01, 2.471, 10.457], [3.954, 6.67, 8.882], [8.876, 4.173, 13.965], [4.852, 1.832, 13.78], [7.539, 0.433, 5.411], [5.524, 9.154, 5.383], [6.409, 2.148, 13.376], [8.316, 4.594, 7.823], [6.568, 9.161, 10.917], [4.426, 3.384, 8.706], [1.054, 1.246, 12.77], [7.234, 4.481, 9.05], [8.939, 1.798, 12.239], [0.412, 2.685, 6.723], [1.203, 8.597, 7.369], [1.874, 0.763, 8.347], [1.94, 2.366, 6.306], [7.141, 5.904, 9.901], [7.35, 6.271, 11.469], [10.326, 4.081, 6.158], [7.068, 9.426, 5.853], [8.041, 10.284, 8.452], [0.317, 2.795, 8.352], [5.306, 8.667, 10.05], [2.07, 5.663, 12.758], [9.375, 7.399, 7.403], [2.1, 6.208, 6.952], [9.219, 7.242, 5.786], [4.06, 9.236, 6.112], [2.875, 1.327, 7.157], [2.875, 5.955, 14.155], [3.12, 4.274, 8.377], [8.546, 5.795, 5.461], [9.585, 5.54, 13.415], [7.012, 9.5, 15.468], [1.636, 7.568, 6.179], [7.315, 7.866, 11.578], [5.764, 4.244, 8.352], [7.588, 3.394, 10.156], [3.255, 2.97, 11.37], [8.265, 1.59, 6.288], [4.073, 8.257, 9.125], [1.493, 7.491, 10.331], [4.48, 3.116, 10.308], [7.625, 9.982, 9.964], [0.289, 7.352, 5.253], [3.415, 0.221, 6.113], [0.628, 5.051, 13.187], [2.674, 8.555, 9.929], [9.588, 9.929, 8.117], [8.841, 5.69, 11.934], [4.938, 0.29, 14.445], [6.233, 10.086, 12.146], [7.849, 1.303, 7.867], [10.303, 8.498, 8.166], [2.657, 5.803, 8.427], [1.535, 6.065, 9.538], [7.112, 9.356, 7.485], [8.732, 4.411, 6.279], [4.313, 8.902, 7.664], [8.168, 8.371, 5.251], [1.042, 1.737, 9.38], [9.795, 10.033, 12.791], [0.106, 8.143, 9.757], [4.19, 2.051, 7.803], [7.878, 3.098, 5.787], [4.027, 10.175, 18.285], [5.805, 0.747, 18.01], [2.281, 8.902, 17.956], [7.914, 2.938, 16.689], [0.666, 4.412, 23.748], [4.14, 3.355, 19.838], [4.167, 4.412, 23.748], [0.666, 9.661, 23.748], [9.418, 2.002, 21.738], [4.152, 0.826, 20.072], [9.257, 6.43, 17.836], [7.667, 9.66, 23.747], [0.596, 0.282, 14.476], [4.271, 4.915, 18.38], [6.022, 7.431, 19.671], [4.168, 9.66, 23.748], [2.312, 7.526, 19.565], [5.918, 9.978, 21.928], [5.915, 2.005, 21.739], [9.418, 9.977, 21.927], [4.295, 8.606, 19.509], [7.21, 5.82, 15.878], [0.644, 4.889, 18.338], [2.416, 8.51, 23.319], [4.164, 7.22, 23.686], [0.642, 6.171, 20.021], [9.418, 3.261, 23.321], [9.49, 6.856, 14.318], [4.168, 5.845, 22.218], [7.669, 4.411, 23.748], [7.67, 7.219, 23.688], [4.168, 1.97, 23.695], [9.224, 7.48, 19.585], [2.417, 4.729, 21.93], [2.405, 0.91, 18.09], [9.857, 1.335, 17.932], [9.418, 4.725, 21.926], [5.918, 3.26, 23.321], [9.418, 8.509, 23.319], [7.721, 1.426, 19.914], [0.667, 7.219, 23.692], [4.169, 0.598, 22.222], [2.411, 7.256, 21.734], [4.039, 6.124, 20.037], [0.668, 1.97, 23.694], [4.149, 5.317, 16.349], [7.582, 4.756, 17.599], [0.612, 10.152, 18.304], [2.419, 2.008, 21.74], [7.582, 8.607, 19.294], [9.582, 2.305, 19.663], [2.417, 3.262, 23.323], [0.661, 0.848, 20.075], [0.456, 8.668, 19.677], [2.458, 2.294, 19.59], [5.918, 4.728, 21.93], [5.918, 7.253, 21.736], [5.803, 2.071, 19.571], [1.539, 9.214, 15.194], [0.824, 3.441, 19.813], [6.043, 3.721, 18.399], [7.668, 0.595, 22.221], [0.667, 5.847, 22.218], [9.188, 4.051, 18.733], [4.353, 2.966, 14.81], [7.667, 1.969, 23.69], [0.669, 0.598, 22.221], [5.935, 6.225, 18.143], [7.67, 5.844, 22.219], [9.42, 7.253, 21.736], [5.917, 8.51, 23.318], [2.418, 9.981, 21.931], [2.877, 4.439, 12.013], [1.738, 7.022, 11.883], [4.477, 9.264, 16.532], [8.586, 7.622, 16.046], [0.431, 4.52, 16.379], [2.26, 6.321, 17.961], [9.695, 2.992, 15.538], [5.421, 5.759, 14.62], [2.513, 3.788, 15.647], [7.693, 6.139, 20.148], [6.387, 5.472, 12.552], [4.976, 7.893, 14.589], [9.504, 9.329, 17.318], [9.184, 0.822, 15.18], [2.844, 7.687, 15.933], [7.994, 0.607, 17.076], [7.632, 3.46, 12.206], [2.509, 3.729, 17.938], [7.736, 0.28, 13.438], [1.17, 1.976, 15.373]]}, "structure_after_r2SCAN": {"cell_angstrom": [10.5, 10.5, 29.0], "elements": "Si O Si O O O O O O Si O O O O Si Si O Si O Si O O O O Si O Si Si O O Si O O Si Si Si O O O Si O Si O O O Si Si Si Si O O O O O O O O O O O Si Si O O Si O O Si O O O O Hf O O O O O O O O O O O Hf Hf Hf O Hf O O O O O Hf Hf O O Hf O Hf O O O Hf O O O O Hf Hf O O Hf O O O O Hf Hf O O Hf Hf O O Hf O O Hf O O O Hf Hf O O O Hf O Hf O Hf O O O O Ho O O Lu Lu Ho O O O O O Ho Lu Lu O Ho O", "tags": "11101010110010101110000110000110000010011010110111100110111000100001110011112122211211121222111221212222121122212221211121121112211112211221222211111111111111111111", "positions_angstrom": [[5.201, 9.555, 15.066], [-0.082, 0.895, 10.256], [10.029, 0.947, 11.828], [9.895, 1.526, 6.18], [3.65, 2.06, 12.503], [2.95, 8.216, 5.458], [1.942, 2.498, 10.433], [3.954, 6.67, 8.882], [8.799, 4.258, 13.871], [4.66, 2.017, 13.778], [7.539, 0.433, 5.411], [5.524, 9.154, 5.383], [6.203, 2.352, 13.345], [8.316, 4.594, 7.823], [6.54, 9.219, 10.906], [4.426, 3.384, 8.706], [0.843, 1.35, 12.683], [7.222, 4.535, 9.016], [8.737, 1.894, 12.139], [0.412, 2.685, 6.723], [1.203, 8.597, 7.369], [1.874, 0.763, 8.347], [1.94, 2.366, 6.306], [7.124, 5.992, 9.804], [7.332, 6.37, 11.361], [10.326, 4.081, 6.158], [7.068, 9.426, 5.853], [8.041, 10.284, 8.452], [0.317, 2.795, 8.352], [5.295, 8.667, 10.052], [1.99, 5.713, 12.622], [9.375, 7.399, 7.403], [2.1, 6.208, 6.952], [9.219, 7.242, 5.786], [4.06, 9.236, 6.112], [2.875, 1.327, 7.157], [2.743, 6.063, 14.023], [3.12, 4.274, 8.377], [8.546, 5.795, 5.461], [9.575, 5.557, 13.283], [6.832, 9.63, 15.388], [1.636, 7.568, 6.179], [7.348, 7.951, 11.537], [5.764, 4.244, 8.352], [7.559, 3.474, 10.142], [3.178, 3.038, 11.303], [8.265, 1.59, 6.288], [4.072, 8.259, 9.116], [1.465, 7.533, 10.283], [4.458, 3.101, 10.305], [7.592, 10.05, 9.967], [0.289, 7.352, 5.253], [3.415, 0.221, 6.113], [0.593, 4.985, 13.027], [2.669, 8.568, 9.908], [9.588, 9.929, 8.117], [8.793, 5.733, 11.833], [4.811, 0.48, 14.388], [6.135, 10.108, 12.143], [7.849, 1.303, 7.867], [10.303, 8.498, 8.166], [2.657, 5.803, 8.427], [1.52, 6.094, 9.518], [7.112, 9.356, 7.485], [8.732, 4.411, 6.279], [4.313, 8.902, 7.664], [8.168, 8.371, 5.251], [1.005, 1.722, 9.364], [9.528, 10.162, 12.767], [0.075, 8.173, 9.752], [4.19, 2.051, 7.803], [7.878, 3.098, 5.787], [3.758, 10.692, 17.994], [5.546, 1.214, 17.742], [2.028, 9.428, 17.707], [7.55, 3.623, 16.382], [0.38, 5.1, 23.424], [3.871, 3.909, 19.578], [3.882, 5.1, 23.424], [0.381, 10.349, 23.425], [9.133, 2.69, 21.415], [3.864, 1.415, 19.754], [9.125, 6.879, 17.502], [7.382, 10.348, 23.424], [0.351, 0.486, 14.392], [4.025, 5.427, 18.131], [5.747, 8.038, 19.32], [3.883, 10.348, 23.425], [2.074, 8.081, 19.267], [5.632, 10.666, 21.605], [5.63, 2.692, 21.415], [9.133, 10.665, 21.604], [4.01, 9.215, 19.305], [7.04, 6.428, 15.576], [0.341, 5.434, 18.019], [2.131, 9.198, 22.996], [3.878, 7.908, 23.362], [0.326, 6.802, 19.684], [9.133, 3.949, 22.997], [9.614, 6.919, 14.126], [3.882, 6.533, 21.894], [7.384, 5.099, 23.425], [7.384, 7.907, 23.365], [3.883, 2.658, 23.372], [9.031, 8.139, 19.15], [2.132, 5.417, 21.606], [2.146, 1.44, 17.808], [9.427, 1.714, 17.683], [9.133, 5.413, 21.602], [5.632, 3.948, 22.998], [9.133, 9.197, 22.996], [7.428, 1.887, 19.677], [0.382, 7.907, 23.369], [3.883, 1.286, 21.899], [2.126, 7.944, 21.411], [3.76, 6.729, 19.743], [0.383, 2.658, 23.371], [3.998, 5.61, 16.119], [7.324, 5.314, 17.302], [0.417, 10.686, 18.104], [2.134, 2.696, 21.417], [7.238, 9.275, 18.76], [9.267, 2.845, 19.351], [2.132, 3.95, 23.0], [0.397, 1.47, 19.768], [0.276, 9.299, 19.533], [2.183, 2.872, 19.273], [5.633, 5.416, 21.607], [5.633, 7.941, 21.413], [5.535, 2.611, 19.264], [1.221, 9.36, 15.072], [0.513, 3.997, 19.471], [5.824, 4.299, 18.24], [7.383, 1.283, 21.898], [0.382, 6.535, 21.895], [8.853, 4.581, 18.502], [4.101, 3.07, 14.843], [7.382, 2.657, 23.367], [0.384, 1.286, 21.898], [5.617, 6.8, 17.846], [7.384, 6.532, 21.896], [9.135, 7.941, 21.413], [5.632, 9.198, 22.995], [2.133, 10.669, 21.608], [2.871, 4.56, 11.863], [1.635, 7.098, 11.84], [4.299, 9.475, 16.427], [8.59, 7.92, 15.619], [0.178, 4.782, 16.162], [2.027, 6.823, 17.654], [9.417, 3.121, 15.582], [5.246, 6.083, 14.39], [2.285, 4.048, 15.448], [7.464, 6.89, 19.812], [6.306, 5.622, 12.428], [4.684, 8.163, 14.4], [9.35, 9.526, 17.358], [8.935, 0.929, 15.163], [2.66, 7.948, 15.724], [7.655, 0.495, 17.179], [7.493, 3.601, 12.173], [2.271, 4.238, 17.677], [7.519, 0.512, 13.409], [0.928, 2.161, 15.311]]}, "notes_on_the_results": {"known_limit": "Where our DFT code holds a lanthanide's 4f shell in the core, it uses pslibrary's PAW files with an added f projector. That projector was set by agreement with VASP, so a repeat in VASP isn't wholly independent. "}, "run_times": ["melt and quench of 2 cells with the learned potential PET-MAD, 64 runs (164 atoms): 3,390 to 8,119 s each on 4 vCPUs (AMD EPYC).", "r²SCAN relaxation in our DFT code, 128 runs (164 atoms): 139 to 1,400 s each on 16 vCPUs (AMD EPYC, Intel Xeon).", "HSE06 single point in our DFT code, 4 runs (164 atoms): 642 to 1,086 s each on 16 vCPUs (AMD EPYC, Intel Xeon)."]}